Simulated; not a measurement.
{"formula": "C4H4O5N", "space_group": "P-1", "property": "electric field gradients and quadrupole couplings", "method": {"name": "r²SCAN+rVV10", "program": "dft", "known_error": "In our tests on 74 crystals, 83 quadrupole couplings of various elements lay typically 10% from the measured ones, and within 25% four times in five, though small ones can be far off."}, "notes": ["The gradients are for atoms at rest. Vzz is the tensor's principal value of largest size. A coupling is the size of eQVzz/h, for the isotope's tabulated quadrupole moment Q (Stone, IAEA, INDC(NDS)-0833, 2021). A site's number counts its element's sites in the structure's order.", "Our tests had no ²H, and no ¹⁴N in a molecule. Where water or a CH₃, NH₃ or NH₄ group turns, a measured coupling is an average, and can be far smaller.", "The remaining notes are on the crystal's structure and ground state.", "In a crystal of molecules, the gap in r²SCAN+rVV10 was typically 35 to 45% narrower than by G₀W₀ in our tests."], "values": {"sites": {"C1": {"Vzz_1e21_V_per_m2": 2.48, "asymmetry": 0.55}, "C2": {"Vzz_1e21_V_per_m2": 3.42, "asymmetry": 0.51}, "C3": {"Vzz_1e21_V_per_m2": 2.71, "asymmetry": 0.48}, "C4": {"Vzz_1e21_V_per_m2": 3.49, "asymmetry": 0.68}, "H1": {"Vzz_1e21_V_per_m2": 0.93, "asymmetry": 0.3, "isotope": "2H", "quadrupole_coupling_size_MHz": 0.064, "highest_NQR_line_MHz": 0.053}, "H2": {"Vzz_1e21_V_per_m2": 3.53, "asymmetry": 0.13, "isotope": "2H", "quadrupole_coupling_size_MHz": 0.244, "highest_NQR_line_MHz": 0.191}, "H3": {"Vzz_1e21_V_per_m2": 2.97, "asymmetry": 0.12, "isotope": "2H", "quadrupole_coupling_size_MHz": 0.205, "highest_NQR_line_MHz": 0.16}, "H4": {"Vzz_1e21_V_per_m2": 3.39, "asymmetry": 0.12, "isotope": "2H", "quadrupole_coupling_size_MHz": 0.234, "highest_NQR_line_MHz": 0.183}, "O1": {"Vzz_1e21_V_per_m2": -14.1, "asymmetry": 0.29, "isotope": "17O", "quadrupole_coupling_size_MHz": 8.76, "highest_NQR_line_MHz": 2.58}, "O2": {"Vzz_1e21_V_per_m2": 11.5, "asymmetry": 0.31, "isotope": "17O", "quadrupole_coupling_size_MHz": 7.1, "highest_NQR_line_MHz": 2.09}, "O3": {"Vzz_1e21_V_per_m2": -14.3, "asymmetry": 0.15, "isotope": "17O", "quadrupole_coupling_size_MHz": 8.83, "highest_NQR_line_MHz": 2.64}, "O4": {"Vzz_1e21_V_per_m2": -13.2, "asymmetry": 0.68, "isotope": "17O", "quadrupole_coupling_size_MHz": 8.17, "highest_NQR_line_MHz": 2.28}, "O5": {"Vzz_1e21_V_per_m2": 12.9, "asymmetry": 0.25, "isotope": "17O", "quadrupole_coupling_size_MHz": 7.97, "highest_NQR_line_MHz": 2.36}, "N": {"Vzz_1e21_V_per_m2": -9.89, "asymmetry": 0.36, "Vzz_axis": "at 59° to its shortest bond (to C)", "isotope": "14N", "quadrupole_coupling_size_MHz": 4.89, "highest_NQR_line_MHz": 4.1}}}, "structure": {"cell": {"a": 5.326, "b": 6.25, "c": 8.6, "alpha": 97.36, "beta": 107.52, "gamma": 106.1}, "sites": [["C", "2i", 0.0212, 0.3128, 0.4186], ["C", "2i", 0.038, 0.0983, 0.3288], ["C", "2i", 0.1761, 0.5901, 0.6588], ["C", "2i", 0.3515, 0.6684, 0.843], ["H", "2i", 0.2745, 0.8978, 0.3407], ["H", "2i", 0.2818, 0.6728, 0.1575], ["H", "2i", 0.2821, 0.1698, 0.0029], ["H", "2i", 0.5041, 0.7032, 0.3348], ["O", "2i", 0.149, 0.012, 0.8042], ["O", "2i", 0.2543, 0.0486, 0.407], ["O", "2i", 0.246, 0.614, 0.9453], ["O", "2i", 0.3155, 0.7053, 0.2776], ["O", "2i", 0.3843, 0.2205, 0.1259], ["N", "2i", 0.1958, 0.4046, 0.5759]], "relaxed_in": "r²SCAN+rVV10", "starting_structure": "a measured one from the Crystallography Open Database"}, "ground_state": {"method": "r²SCAN+rVV10", "program": "dft", "energy_above_hull_meV_per_atom": 157, "magnetic_order": "none"}, "notes_on_the_results": {"notes": ["By Löwdin's projections, N's p orbital along the axis of Vzz holds 1.58 electrons, and the two across it 1.13 each on average. These counts move charge from anions to cations, so they compare only between sites with like neighbours, and to about 0.03 electron. In our tests such counts followed large changes of a gradient, but not always those of about 10%.", "The remaining notes are on the crystal's structure and ground state.", "Its volume ends 7% smaller than in the measured structure from which it began. The calculation leaves out thermal and zero-point expansion."]}, "run_times": {"this_property": ["r²SCAN+rVV10 single point with electric field gradients (28 atoms, 168 k-points): 13 s on 16 vCPUs (AMD EPYC).", "r²SCAN+rVV10 single point (28 atoms, 168 k-points): 31 s on 16 vCPUs (Intel Xeon).", "Together these used 12 vCPU-minutes."]}}